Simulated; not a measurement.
{"formula": "La5RuAg2", "space_group": "Pbam", "property": "plasma frequency and Fermi velocity", "method": {"name": "r²SCAN", "program": "The DFT code and BoltzTraP2 26.3.1", "known_error": "In our tests on 28 metals, its plasma frequencies missed the measured ones by 13% in the median and were mostly too high, most of all in the magnets Fe and FeSn, at 1.7 and 2.6 times the measured."}, "notes": ["BoltzTraP2 interpolated the bands from 1380 irreducible k-points. The sums over the Fermi surface are at 300 K, without spin–orbit coupling. The plasma frequency is Drude's, unscreened. All electrons are taken to have one mean free path λ, which isn't calculated. Correlations that make electrons heavier are left out."], "structure": {"cell": {"a": 8.089, "b": 12.004, "c": 4.922}, "sites": [["La", "2a", 0, 0, 0], ["La", "4g", 0.1429, 0.3033, 0], ["La", "4h", 0.1857, 0.5769, 0.5], ["Ru", "2c", 0, 0.5, 0], ["Ag", "4h", 0.0785, 0.8372, 0.5]], "relaxed_in": "r²SCAN", "starting_structure": "a calculated one from the Alexandria database"}, "values": {"plasma_frequency_eV": 2.23, "rms_fermi_velocity_1e5_m_per_s": 2.51, "resistivity_times_mean_free_path_1e-16_ohm_m2": 26.6, "lowest_plasma_frequency_eV": 1.92, "highest_plasma_frequency_eV": 2.67, "resistivity_times_mean_free_path_along_best_axis_1e-16_ohm_m2": 19.2, "resistivity_times_mean_free_path_along_worst_axis_1e-16_ohm_m2": 33.4}, "ground_state": {"method": "r²SCAN", "program": "dft", "energy_above_hull_meV_per_atom": 9, "magnetic_order": "none"}, "notes_on_the_results": {"notes": ["The plasma frequency is 2.67 eV along c, 2.01 along b and 1.92 along a, with a root mean square of 2.23. On their own k-mesh, these sums have 0.90 states per eV and atom at the Fermi level.", "The resistivity times λ is 19.2 × 10⁻¹⁶ Ω m² along c, 32.5 along b and 33.4 along a, with a harmonic mean of 26.6."]}, "run_times": {"this_property": ["r²SCAN single point with band energies, 10 runs (16 atoms, 108 k-points): from 22 s (bands at 40 k-points) to 1.8 min (bands at 690 k-points) on 16 vCPUs (AMD EPYC), summing to 11 min.", "BoltzTraP2, band interpolation and Boltzmann transport, 5 runs (16 atoms, 13 bands): from 2 s (90 irreducible k-points) to 16 s (1,380 irreducible k-points) on 4 vCPUs (AMD EPYC), summing to 29 s.", "Together these used 3.0 vCPU-hours."]}}